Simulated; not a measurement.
{"formula": "HgSe", "space_group": "F-43m", "property": "sound speeds, the Debye temperature, and rough estimates of the thermal conductivity", "method": {"name": "Christoffel's equation for sound, starting from the crystal as relaxed in SCAN", "program": "VASP 6.6.1", "run_in": "SCAN", "by_quantity": ["Debye temperature, longitudinal speed of sound, transverse speed of sound: SCAN, from the elastic constants"], "in_general": "The elastic constants, from strained cells in the ground state's own method, give the speeds and the Debye temperature. Cahill's model gives the conductivity of a glass, and Slack's formula a rough one for the crystal, with no scattering calculated and the anharmonicity guessed from Poisson's ratio. In our test on 51 measured crystals, with r²SCAN's elastic constants, Slack's was typically off by a factor of 2.6, either way. The ground state's own program gives the stresses. Our own scripts fit the elastic constants to them, and apply the published formulas."}, "values": {"longitudinal_sound_speed_of_a_polycrystal_in_km/s": 2.97, "shear_sound_speed_of_a_polycrystal_in_km/s": 1.33, "Debye_mean_of_the_sound_speeds_in_km/s": 1.48, "highest_sound_speed_in_any_direction_in_km/s": 3.17, "lowest_sound_speed_in_any_direction_in_km/s": 0.97, "acoustic_impedance_of_a_polycrystal_in_MRayl": 23.8, "Debye_temperature_from_the_elastic_constants_in_K": 143, "least_lattice_thermal_conductivity_at_300_K_by_Cahill's_model_in_W/(m_K)": 0.32, "lattice_thermal_conductivity_at_300_K_by_Slack's_formula_in_W/(m_K)": null}, "structure": {"cell": {"a": 6.147}, "sites": [["Hg", "4a", 0, 0, 0], ["Se", "4c", 0.25, 0.25, 0.25]], "relaxed_in": "SCAN", "starting_structure": "a measured one from the Crystallography Open Database"}, "notes_on_the_results": {"notes": ["Sound, from the elastic constants by VASP's SCAN: in a polycrystal 2.97 km/s lengthwise and 1.33 in shear, from a bulk modulus of 51.9 GPa, a shear modulus of 14.1 GPa and a density of 7.99 g/cm³. Its acoustic impedance is 23.8 MRayl.", "The three waves' speeds in km/s are 2.78, 1.64 and 1.64 along a. Over all directions they range from 0.97 to 3.17.", "Debye temperature: 143 K, from a mean speed of 1.48 km/s, which is over the single crystal's directions and weights the slowest waves most.", "Cahill's model gives 0.32 W/(m K) at 300 K for the conductivity that its lattice would have as a glass, which is roughly the least that it could have.", "In SCAN it is a metal, whose electrons carry and scatter heat, so Slack's estimate is left out."]}, "run_times": {"this_calculation": ["The learned potential PET-OMat, finite-difference Hessian to precondition DFT's relaxation, 2 runs (2 atoms): 8 to 9 s each on 4 vCPUs (AMD EPYC).", "VASP, SCAN relaxation in a fixed cell for the elastic constants, 2 runs (2 atoms, 19×19×19 k-mesh): 11 min (3 steps) and 13 min (4 steps) on 16 vCPUs (AMD EPYC).", "Together these used 6.6 vCPU-hours."]}}